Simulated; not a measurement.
{"formula": "NiV5S8", "space_group": "F-43m", "property": "band gap", "method": {"name": "HSE06, without phonons or spin–orbit coupling", "program": "dft", "known_error": "In our tests on 44 magnetic insulators of 3d metals, HSE06 missed the measured gap, mostly an edge of absorption, by 0.7 eV on average, and was usually too wide."}, "notes": ["The least direct gap is taken within one spin.", "HSE06's band edges were sought on its k-mesh, at points where the ground state's bands lie at or near their edges, and where its own levels pointed to a narrower gap. So a place that symmetry doesn't fix is usually taken from those bands, and is only rough.", "HSE06 can open a false gap in a magnetic chalcogenide, pnictide or intermetallic compound of V, Cr, Fe, Co or Ni that is really a metal, or make a real gap far too wide: in one of our tests three times the measured one.", "Coordinates of k are in the reciprocal axes of the conventional cell.", "The remaining notes are on the crystal's structure and ground state.", "Without a U, r²SCAN can turn an insulating sulfide or selenide with moments into a metal, as r²SCAN did GaV₄S₈ in our tests, though most such metals had no gap in HSE06 either.", "r²SCAN can give a metal moments that are too large, or that the real one lacks, and can choose the wrong order.", "r²SCAN's large moments on V made several metals' volumes over 5% too large in our tests."], "caution": "Some of these results are doubtful; see the notes after them.", "structure": {"cell": {"a": 9.912}, "sites": [["Ni", "4a", 0, 0, 0], ["V", "4c", 0.25, 0.25, 0.25], ["V", "16e", 0.6362, 0.6362, 0.6362], ["S", "16e", 0.3848, 0.3848, 0.3848], ["S", "16e", 0.8742, 0.8742, 0.8742]], "relaxed_in": "r²SCAN", "starting_structure": "a calculated one from the Alexandria database"}, "values": {"band_gap_eV": 0.93, "gap_type": "indirect", "valence_top_at": "near k = (0.5, 0.5, 0)", "conduction_bottom_at": "Γ", "least_direct_gap_eV": 1.12, "least_direct_gap_at": "Γ"}, "ground_state": {"method": "r²SCAN", "program": "dft", "energy_above_hull_meV_per_atom": 75, "band_gap_eV": 0.0, "magnetic_order": "ferrimagnetic"}, "notes_on_the_results": {"notes": ["Both edges belong to the majority spin.", "HSE06's state is the lower of two that were found with the d or f orbitals filled differently, by 62 meV per atom.", "The structure was relaxed as a metal's, since r²SCAN leaves it no gap."]}, "run_times": {"this_property": ["HSE06 single point with band energies (14 atoms, 4×4×4 k-mesh, bands at 1 k-point, spin-polarised): 9.0 min on 16 vCPUs (Intel Xeon).", "PBEsol+U single point (14 atoms, 2×2×2 k-mesh, spin-polarised): 7 s on 4 vCPUs (Intel Xeon).", "PBEsol+U search for the lowest filling of the orbitals (14 atoms, 2×2×2 k-mesh, spin-polarised, light settings): 5.6 min on 4 vCPUs (Intel Xeon).", "PBEsol+U single point, 4 runs (14 atoms, 2×2×2 k-mesh, spin-polarised): 9 to 30 s each on 4 vCPUs (Intel Xeon), summing to 77 s.", "HSE06 single point with band energies (14 atoms, 4×4×4 k-mesh, bands at 1 k-point, spin-polarised): 3.3 min on 16 vCPUs (Intel Xeon).", "Together these used 3.7 vCPU-hours."]}}